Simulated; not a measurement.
{"formula": "FrEuSb", "space_group": "P4/nmm", "property": "Mössbauer parameters", "of": {"nucleus": "121Sb"}, "method": {"name": "r²SCAN+rVV10", "program": "dft", "known_error": "In our tests its isomer shifts missed 16 measured ones by 0.5 mm/s on average, and its quadrupole couplings missed 83 measured ones of various elements, three of them Sb's, by 10% in the median."}, "notes": ["The parameters are for atoms at rest. Velocities are for the γ ray of 37.13 keV. The coupling is eQVzz, for the ground level's tabulated quadrupole moment Q of −543 mb (Stone, IAEA, INDC(NDS)-0833, 2021).", "The hyperfine field rests on the calculated magnetic order, leaves out its orbital and dipolar parts, and isn't given as a value. At Sb in Pd₂MnSb it was 15% too large (Phys. Rev. C 13, OSTI 7362589).", "The isomer shift is against InSb, from the density at the nucleus by a straight line that is fitted to the measured shifts of 16 sites. In our tests that line put InSb itself at +0.47 mm/s, and not at zero. How well it ranks similar crystals hasn't been tested.", "Spin–orbit coupling is left out, which can move the gradients at and beside Eu and Sb. In our tests it moved some heavy elements' by next to nothing, and Bi's in Bi₂Se₃ by over half.", "The gradients are those of the magnetic state, whose order, uneven filling of the orbitals or slight distortion can give a site a gradient or an asymmetry that the structure's symmetry forbids.", "The remaining notes are on the crystal's structure and ground state.", "Nearly all the compounds of Fr from which the hull is built are copies of like elements' compounds, so a missing competing phase is likelier than usual.", "r²SCAN can make the volume of a compound of divalent Eu 5% too small.", "r²SCAN puts europium's filled 4f states too high, so the real gap may be much wider than r²SCAN's.", "The ground state's two gaps alone don't show whether spin–orbit coupling has inverted the bands.", "With spin–orbit coupling a gap in r²SCAN+rVV10 is usually too narrow, unless the bands are inverted, so it needn't be nearer the real one than the gap without.", "r²SCAN+rVV10 can choose the wrong magnetic order, or give one to a crystal that really has none."], "structure": {"origin_choice": 2, "cell": {"a": 5.565, "c": 8.91}, "sites": [["Fr", "2c", 0.25, 0.25, 0.3685], ["Eu", "2a", 0.75, 0.25, 0], ["Sb", "2c", 0.25, 0.25, 0.8089]], "relaxed_in": "r²SCAN+rVV10", "starting_structure": "a guess, made by putting other elements into another crystal's structure, with its cell estimated from like compounds, by learned potentials and a fit to DFT's volumes"}, "values": {"sites": {"Sb": {"isomer_shift_mm_per_s": 1.17, "quadrupole_coupling_mm_per_s": -2.2, "Vzz_1e21_V_per_m2": 5.02, "asymmetry": 0, "Vzz_axis": "along c", "contact_hyperfine_field_T": null}}}, "ground_state": {"method": "r²SCAN+rVV10", "program": "dft", "energy_above_hull_meV_per_atom": 0, "magnetic_order": "ferromagnetic"}, "notes_on_the_results": {"notes": ["At Sb the calculation gives a contact hyperfine field of −11.6 T, counted as positive along the crystal's net spin moment.", "By Löwdin's projections, Sb's valence shell holds 1.58 s and 4.23 p electrons, of which the p orbital along the axis of Vzz holds 1.40 electrons, and the two across it 1.42 each on average. These counts move charge from anions to cations, so they compare only between sites with like neighbours, and to about 0.03 electron. In our tests an imbalance of under 0.2 electron followed the gradient poorly. In a few test crystals an s electron was worth about −19 mm/s of shift, and a p electron +1."]}, "run_times": {"this_property": ["r²SCAN+rVV10 single point with electric field gradients (6 atoms, 256 k-points, spin-polarised): 1.9 min on 4 vCPUs (Intel Xeon).", "r²SCAN+rVV10 single point (6 atoms, 256 k-points, spin-polarised): 2.8 min on 4 vCPUs (Intel Xeon).", "Together these used 19 vCPU-minutes."]}}